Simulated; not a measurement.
{"formula": "Y3MgPt8", "space_group": "R3m", "property": "orbital make-up of the electronic states", "method": {"name": "r²SCAN, with Löwdin's projections of the states", "program": "our DFT code", "known_error": "In our tests on 61 crystals, our DFT code and VASP agreed within 0.05 eV on a centre and 1 point on a share nine times in ten, but another choice of orbitals often changes a share by 10 to 60% of itself, and typically moves a centre by 0.1 eV, or by 0.3 for an early metal's d and 0.7 for a metal's p."}, "notes": ["Our DFT code projects the states on free atoms' orbitals, made orthogonal by Löwdin's method, and our own script averages over energy, so counts and shares are approximate.", "A shell's centre is the mean energy of the middle 80% of its filled states, over all its element's atoms, and its marks are the means around their 10% and 90% points. Its count includes its share of the bonds, so a formally empty shell has one too.", "Energies are from the Fermi level, and states are counted down to −12 eV, or −17 for Y 4d. A shell may have gaps between its marks, so its centre is a mean and needn't be a level. Weight in a distant band can pull a mark far out, and the centre too.", "Densities of states are of both spins, and are converged to about 5%, except beside narrow peaks and in dips. Those at the Fermi level are averaged over about 0.1 eV, so beside a steep edge they take in its tail.", "The rest of the states lies in shells that aren't named, such as most elements' outer s, or in no orbital, as between the atoms. Most metals' empty p shells aren't projected on, so their neighbours' counts and shares take in part of that weight.", "The d shell of Y is wide enough to take in part of the neighbours' states, so its weight in the filled states and at the Fermi level can be too high.", "These states are calculated without spin–orbit coupling, which would split Pt 5d."], "values": {"filled_shells": {"Y 4d": {"electrons_per_atom": 2.1, "centre_eV": -3.15, "lower_mark_eV": -5.9, "upper_mark_eV": -0.4}, "Pt 5d": {"electrons_per_atom": 9.0, "centre_eV": -3.6, "lower_mark_eV": -5.8, "upper_mark_eV": -1.4}}, "states_at_the_fermi_level_per_eV_per_atom": 0.42, "mean_states_per_eV_per_atom_in_ranges_from_the_fermi_level": {"−1.5 to 0 eV": 0.61, "−0.3 to 0 eV": 0.58, "0 to 0.3 eV": 0.56, "0 to 1.5 eV": 0.42}, "shares_at_the_fermi_level_percent": {"Pt 5d": 48, "Y 4d": 23, "the rest": 29}, "states_at_the_fermi_level_per_eV_per_atom_of_its_element": {"Y 4d": 0.39, "Pt 5d": 0.3}}, "structure": {"cell": {"a": 5.376, "c": 26.332}, "sites": [["Y", "3a", 0, 0, 0], ["Y", "3a", 0, 0, 0.1275], ["Y", "3a", 0, 0, 0.512], ["Mg", "3a", 0, 0, 0.6356], ["Pt", "3a", 0, 0, 0.3168], ["Pt", "3a", 0, 0, 0.8171], ["Pt", "9b", 0.1668, 0.8332, 0.4006], ["Pt", "9b", 0.1676, 0.8324, 0.9005]], "relaxed_in": "r²SCAN", "starting_structure": "a calculated one from the Alexandria database"}, "ground_state": {"method": "r²SCAN", "program": "our DFT code", "energy_above_hull_meV_per_atom": 38, "magnetic_order": "none"}, "notes_on_the_results": {"notes": ["Within 1.5 eV of the Fermi level the density of states, per eV and atom and averaged over about 0.1 eV, is highest (1.12) at the lower end of that range. Within 1.5 eV of the Fermi level it is lowest (0.23) at +1.05 eV."]}, "run_times": {"this_property": ["Our DFT code, r²SCAN single point with density of states (12 atoms, 8×8×8 k-mesh, 14×14×14 k-mesh for the density of states): 87 s on 16 vCPUs (AMD EPYC)."]}}